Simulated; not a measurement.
{"material": "Fm-3m Rh₂P(100) on I4/mmm VNi₃(001)", "family": "joints between two conductors", "design": {"substrate": "VNi3", "film": "Rh2P", "fit": 1}, "method": "One abrupt interface between two stoichiometric slabs in vacuum, at 0 K, with the film strained to the substrate. Indices are on the axes of each space group's standard setting. Each crystal was relaxed beforehand in r²SCAN+rVV10 in VASP. The learned potential PET-MAD ranked its faces and endings, and with D3 chose the arrangement, and but for magnetic metals and some other magnets set the film's thinning and inner displacements and each slab's far face, which DFT holds as they are. r²SCAN+rVV10 in our DFT code (PAW, 480 eV, dipole correction) relaxed up to 6 Å on each side of the interface, and the same atoms of each slab alone, for up to three pairs of endings. The values are those of the pair with the highest work of separation less the cost of its two cuts, which is the potential's less what the bare slabs gain in DFT.", "check_against_measurements": {"summary": "The works were compared with published values for 30 pairs. The 6 pairs of solid elements, whose values rest on estimated surface energies, were 0.27 J/m² off (root mean square), but the 24 of a metal on a carbide, nitride or boride, mostly measured as liquid drops and then raised by 28% (the median by which the solid metals' calculated surface energies exceed their liquids' measured surface tensions), were 1.3 J/m² too high on average, and their differences hardly beat predicting none (1.15 against 1.26 J/m²). The work functions of 41 faces, nearly all of elements, were 0.31 eV off, and 0.11 eV too low on average. Works between other compounds, and the distance, are unchecked. About a fifth of the library was added after this comparison: most of its magnets, ordered alloys and semimetals, every crystal of over 24 atoms, and those with Pr, Nd or a noble gas.", "properties": {"work of separation": {"bar": "missed, with an error in a change of 1.18 J/m², against a bar of 0.45 and 1.44 for predicting no change", "least_change_taken_as_resolved": "1.45 J/m²"}, "contact potential": {"bar": "missed, with an error in a change of 0.41 eV, against a bar of 0.30 and 0.82 for predicting no change", "least_change_taken_as_resolved": "0.45 eV"}}}, "warnings": ["Nothing tests how far the two crystals would react in time, or whether this interface could be grown. Other faces, endings or oxygen contents can give very different values."], "substrate": {"formula": "VNi3", "space_group": "I4/mmm", "lattice_lengths_A": [3.484, 3.484, 7.109], "face": "(001)", "cells_in_the_ending": 1, "outer_planes_before_relaxing": "VNi, Ni₂ at 1.8 Å", "on_the_relaxed_bare_face": "each element's outermost atom lies at a depth of 0.0 Å for V and 0.1 Å for Ni", "bare_work_function_eV": 4.82}, "film": {"formula": "Rh2P", "space_group": "Fm-3m", "lattice_lengths_A": [5.498, 5.498, 5.498], "face": "(100)", "cells_in_the_ending": 1, "outer_planes_before_relaxing": "Rh₂, P at 1.4 Å, Rh₂ at 2.7 Å", "on_the_relaxed_bare_face": "each element's outermost atom lies at a depth of 0.0 Å for Rh and 1.2 Å for P", "note": "The lattice lengths are the unstrained crystal's, and the bare levels the strained film's.", "bare_work_function_eV": 4.72}, "fit": "4 cells of Rh₂P(100) on 5 of VNi₃(001), with [01-1] along [120], in 60.7 Å² and 140 atoms; the film is strained by +0.2% and +0.2% in the plane and +0.1% along its normal", "values": {"work_of_separation_J_per_m2": 5.72, "shortest_distance_across_A": 2.4, "contact_potential_eV": -0.1}, "standard_errors": {}, "definitions": {"work_of_separation_J_per_m2": "The energy to part the interface into two relaxed slabs, with the film still strained.", "shortest_distance_across_A": "The shortest distance between an atom of the substrate and one of the film.", "contact_potential_eV": "The film's work function less the substrate's, on the bare faces that join."}, "search": ["the learned potential PET-MAD, with D3's dispersion, relaxed 32 placings of 4 pairs of endings, and has a work of separation of 5.99 J/m² for this one", "VNi₃ ends, before relaxing and in one cell of its face, in VNi, Ni₂ at 1.8 Å", "Rh₂P ends, before relaxing and in one cell of its face, in Rh₂, P at 1.4 Å, Rh₂ at 2.7 Å"], "other_endings": ["in the same DFT with VNi₃ ending in Ni₂, VNi at 1.8 Å, which ranks 1.14 J/m² behind: contact potential +0.15 eV and work of separation 4.58 J/m², with a bare work function of 4.57 eV for VNi₃ and Rh–Ni nearest across (its joined cell's furthest atom, of Rh, moved 0.59 Å)"], "bonding": "shortest distance across 2.40 Å (Rh–V, the film's atom first); contacts within 1.17 times their covalent radii and 0.7 Å of both atoms' shortest: Rh–V 26.4 per nm² at 2.40–2.96 Å, Rh–Ni 26.4 per nm² at 2.51–2.70 Å", "structure": {"cell_A": [[3.484, 6.968, 0.0], [-6.968, 3.484, 0.0], [0.0, 0.0, 40.32]], "symbols": "Ni Ni V Ni Ni Ni V Ni Ni Ni V Ni Ni Ni V Ni Ni Ni V Ni Ni Ni V Ni Ni Ni V Ni Ni Ni V Ni Ni Ni V Ni Ni Ni V Ni Ni Ni V Ni Ni Ni V Ni Ni Ni V Ni Ni Ni V Ni Ni Ni V Ni Ni Ni V Ni Ni Ni V Ni Ni Ni V Ni Ni Ni V Ni Ni Ni V Ni P Rh Rh P Rh Rh P Rh Rh P Rh Rh P Rh Rh P Rh Rh P Rh Rh P Rh Rh P Rh Rh P Rh Rh P Rh Rh P Rh Rh P Rh Rh P Rh Rh P Rh Rh P Rh Rh P Rh Rh P Rh Rh P Rh Rh P Rh Rh", "substrate_atoms": 80, "positions_from_the_learned_potential_A": [[-3.48, 5.23, 6.99], [-1.74, 3.48, 6.99], [-1.74, 5.23, 8.64], [-3.48, 3.48, 8.65], [-1.74, 3.48, 10.43], [-3.48, 5.23, 10.43], [-3.48, 3.48, 12.19], [-1.74, 5.23, 12.19], [-3.48, 5.23, 13.97], [-1.74, 3.48, 13.97], [-1.74, 5.22, 15.74], [-3.48, 3.49, 15.71], [-1.77, 3.47, 17.5], [-3.47, 5.2, 17.5], [-3.48, 3.48, 19.44], [-1.72, 5.17, 19.25], [-3.48, 8.71, 6.99], [-1.74, 6.97, 6.99], [-1.74, 8.71, 8.64], [-3.48, 6.97, 8.65], [-1.74, 6.97, 10.43], [-3.48, 8.71, 10.43], [-3.48, 6.97, 12.19], [-1.74, 8.71, 12.19], [-3.48, 8.71, 13.97], [-1.74, 6.97, 13.97], [-1.75, 8.71, 15.74], [-3.48, 6.97, 15.73], [-1.74, 6.97, 17.52], [-3.49, 8.71, 17.51], [-3.51, 6.97, 19.24], [-1.76, 8.76, 19.25], [0.0, 1.74, 6.99], [-5.22, 3.48, 6.99], [-5.23, 5.23, 8.64], [-0.0, 0.0, 8.65], [-5.23, 3.48, 10.43], [0.0, 1.74, 10.43], [0.0, 0.0, 12.19], [-5.23, 5.23, 12.19], [0.0, 1.74, 13.97], [-5.23, 3.48, 13.97], [-5.22, 5.23, 15.74], [-6.97, 3.49, 15.73], [-5.2, 3.5, 17.5], [0.0, 1.74, 17.52], [-3.48, 10.43, 19.24], [-5.18, 5.24, 19.25], [0.0, 5.23, 6.99], [-5.22, 6.97, 6.99], [1.74, 5.23, 8.64], [-0.0, 3.48, 8.65], [-5.23, 6.97, 10.43], [0.0, 5.23, 10.43], [0.0, 3.48, 12.19], [1.74, 5.23, 12.19], [-0.0, 5.23, 13.97], [1.74, 3.48, 13.97], [1.74, 5.23, 15.72], [-0.0, 3.48, 15.74], [-5.22, 6.98, 17.5], [0.01, 5.22, 17.51], [-0.0, 3.5, 19.24], [1.75, 5.23, 19.43], [-3.48, 1.74, 6.99], [1.74, 6.97, 6.99], [-1.74, 1.74, 8.64], [-0.0, 6.97, 8.65], [1.74, 6.97, 10.43], [0.0, 8.71, 10.43], [0.0, 6.97, 12.19], [-1.74, 1.74, 12.19], [0.0, 8.71, 13.97], [1.74, 6.97, 13.97], [-1.75, 1.74, 15.74], [-0.0, 6.97, 15.74], [1.74, 6.96, 17.51], [-3.5, 1.77, 17.5], [0.02, 6.97, 19.24], [-1.79, 1.73, 19.25], [1.74, 5.23, 33.33], [0.0, 6.1, 32.13], [2.62, 6.97, 32.13], [-0.87, 4.36, 30.74], [0.87, 3.49, 29.38], [0.0, 6.1, 29.38], [1.74, 5.23, 28.02], [0.0, 6.1, 26.64], [0.87, 3.49, 26.64], [-0.87, 4.36, 25.28], [0.86, 3.49, 23.92], [-3.49, 7.83, 23.92], [1.75, 5.23, 22.56], [-0.22, 5.64, 21.24], [1.34, 3.27, 21.24], [0.0, 1.75, 33.33], [-1.74, 2.62, 32.13], [0.87, 3.49, 32.13], [0.87, 7.84, 30.74], [2.61, 6.97, 29.38], [-1.74, 2.62, 29.38], [0.0, 1.75, 28.02], [-1.74, 2.62, 26.64], [2.61, 6.97, 26.64], [0.87, 7.85, 25.28], [2.63, 6.97, 23.92], [-5.22, 4.37, 23.91], [0.0, 1.75, 22.51], [-1.5, 3.19, 21.24], [2.15, 7.2, 21.24], [-1.74, 6.97, 33.33], [-3.48, 7.84, 32.13], [-0.87, 8.71, 32.13], [-4.35, 6.1, 30.74], [-2.61, 5.23, 29.38], [-3.48, 7.84, 29.38], [-1.74, 6.97, 28.02], [-3.48, 7.84, 26.64], [-2.61, 5.23, 26.64], [-4.35, 6.1, 25.28], [-2.6, 5.23, 23.91], [0.01, 6.12, 23.92], [-1.74, 6.97, 22.51], [-3.26, 8.31, 21.24], [-3.18, 5.47, 21.24], [-3.48, 3.49, 33.33], [-5.22, 4.36, 32.13], [-2.61, 5.23, 32.13], [-2.61, 9.59, 30.74], [-0.87, 8.71, 29.38], [-5.22, 4.36, 29.38], [-3.48, 3.49, 28.02], [-5.23, 4.36, 26.64], [-0.87, 8.71, 26.64], [-2.61, 9.59, 25.28], [-0.88, 8.72, 23.91], [-1.74, 2.61, 23.91], [-3.48, 3.49, 22.55], [-5.46, 3.79, 21.25], [-0.29, 8.48, 21.24]], "relaxed_positions_A": [[-3.48, 5.23, 6.99], [-1.74, 3.48, 6.99], [-1.74, 5.23, 8.64], [-3.48, 3.48, 8.65], [-1.74, 3.48, 10.43], [-3.48, 5.23, 10.43], [-3.48, 3.48, 12.19], [-1.74, 5.23, 12.19], [-3.48, 5.23, 13.97], [-1.74, 3.48, 13.97], [-1.74, 5.22, 15.74], [-3.48, 3.48, 15.73], [-1.76, 3.48, 17.51], [-3.48, 5.21, 17.51], [-3.48, 3.48, 19.43], [-1.73, 5.19, 19.3], [-3.48, 8.71, 6.99], [-1.74, 6.97, 6.99], [-1.74, 8.71, 8.64], [-3.48, 6.97, 8.65], [-1.74, 6.97, 10.43], [-3.48, 8.71, 10.43], [-3.48, 6.97, 12.19], [-1.74, 8.71, 12.19], [-3.48, 8.71, 13.97], [-1.74, 6.97, 13.97], [-1.74, 8.71, 15.74], [-3.48, 6.97, 15.75], [-1.74, 6.97, 17.53], [-3.49, 8.72, 17.52], [-3.49, 6.97, 19.24], [-1.75, 8.74, 19.3], [0.0, 1.74, 6.99], [-5.22, 3.48, 6.99], [-5.23, 5.23, 8.64], [-0.0, 0.0, 8.65], [-5.23, 3.48, 10.43], [0.0, 1.74, 10.43], [0.0, 0.0, 12.19], [-5.23, 5.23, 12.19], [0.0, 1.74, 13.97], [-5.23, 3.48, 13.97], [-5.22, 5.23, 15.74], [-6.97, 3.49, 15.75], [-5.21, 3.49, 17.51], [0.0, 1.74, 17.53], [-3.49, 10.45, 19.24], [-5.19, 5.24, 19.3], [0.0, 5.23, 6.99], [-5.22, 6.97, 6.99], [1.74, 5.23, 8.64], [-0.0, 3.48, 8.65], [-5.23, 6.97, 10.43], [0.0, 5.23, 10.43], [0.0, 3.48, 12.19], [1.74, 5.23, 12.19], [0.0, 5.23, 13.97], [1.74, 3.48, 13.97], [1.74, 5.23, 15.72], [0.0, 3.48, 15.75], [-5.22, 6.97, 17.52], [0.01, 5.22, 17.52], [0.0, 3.49, 19.24], [1.74, 5.23, 19.42], [-3.48, 1.74, 6.99], [1.74, 6.97, 6.99], [-1.74, 1.74, 8.64], [-0.0, 6.97, 8.65], [1.74, 6.97, 10.43], [0.0, 8.71, 10.43], [0.0, 6.97, 12.19], [-1.74, 1.74, 12.19], [0.0, 8.71, 13.97], [1.74, 6.97, 13.97], [-1.75, 1.74, 15.74], [-0.0, 6.97, 15.75], [1.74, 6.96, 17.52], [-3.49, 1.76, 17.51], [0.01, 6.97, 19.24], [-1.78, 1.73, 19.3], [1.74, 5.23, 33.31], [0.0, 6.1, 32.1], [2.62, 6.97, 32.1], [-0.87, 4.36, 30.72], [0.87, 3.49, 29.36], [0.0, 6.1, 29.36], [1.74, 5.23, 28.0], [0.0, 6.1, 26.62], [0.87, 3.49, 26.62], [-0.87, 4.36, 25.27], [0.82, 3.51, 23.9], [-3.5, 7.79, 23.9], [1.74, 5.23, 22.55], [-0.2, 5.66, 21.24], [1.31, 3.29, 21.24], [0.0, 1.75, 33.31], [-1.74, 2.62, 32.1], [0.87, 3.49, 32.1], [0.87, 7.84, 30.72], [2.61, 6.97, 29.36], [-1.74, 2.61, 29.36], [0.0, 1.75, 28.0], [-1.74, 2.62, 26.62], [2.61, 6.97, 26.62], [0.87, 7.84, 25.27], [2.66, 6.95, 23.9], [-5.21, 4.41, 23.87], [0.0, 1.74, 22.45], [-1.51, 3.32, 21.23], [2.18, 7.17, 21.24], [-1.74, 6.97, 33.31], [-3.48, 7.84, 32.1], [-0.87, 8.71, 32.1], [-4.35, 6.1, 30.72], [-2.61, 5.23, 29.36], [-3.48, 7.84, 29.36], [-1.74, 6.97, 28.0], [-3.48, 7.84, 26.62], [-2.61, 5.23, 26.62], [-4.35, 6.1, 25.27], [-2.56, 5.22, 23.87], [0.02, 6.15, 23.9], [-1.74, 6.97, 22.45], [-3.28, 8.28, 21.24], [-3.31, 5.46, 21.24], [-3.48, 3.49, 33.31], [-5.22, 4.36, 32.1], [-2.61, 5.23, 32.1], [-2.61, 9.58, 30.72], [-0.87, 8.71, 29.36], [-5.22, 4.36, 29.36], [-3.48, 3.49, 28.0], [-5.22, 4.36, 26.62], [-0.87, 8.71, 26.62], [-2.61, 9.58, 25.27], [-0.92, 8.72, 23.87], [-1.75, 2.56, 23.87], [-3.48, 3.49, 22.58], [-5.45, 3.65, 21.24], [-0.17, 8.48, 21.23]], "largest_force_eV_per_A": 0.02}, "run_times": ["structure search with the learned potential PET-MAD and D3 (140 atoms): 313 s on 16 vCPUs (AMD EPYC).", "r²SCAN+rVV10 relaxation of a slab in our DFT code, 5 runs (60 to 140 atoms): 71 to 334 s each on 16 vCPUs (Intel Xeon).", "r²SCAN+rVV10 single point of a slab in our DFT code, 5 runs (60 to 140 atoms): 135 to 530 s each on 16 vCPUs (Intel Xeon)."]}